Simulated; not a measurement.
{"fragment": "SiH3CH3", "formula": "SiCH6", "covered_by": "(Cp)*, 3 in the cell, or 1.9 a nm²", "abbreviations": {"Cp": "cyclopentadienyl, C5H5"}, "face": "CoSi(100)", "about": "Part of a network of reactions for the thermal atomic layer deposition of CoSi on itself. The slab was cut from the crystal at rev-vdW-DF2's lattice (a = 4.419 Å), and is 7.5 Å thick, with its lowest 50% of atoms held and Co and Si outermost. In rev-vdW-DF2 it had the lowest surface energy, by only 1 to 3%, of 29 endings of 6 low-index faces that aren't polar, each in its smallest cell, at chemical potentials midway between those of the film's equilibria with its two neighbouring solids. In rev-vdW-DF2's tests of this slab with Cl, CO and an adatom, a finer k-mesh than the energies' moved an energy of adsorption by up to 0.008 eV (0.5%), a wider cell (where the site was the same) by 0.005 eV (0.3%), and more held layers by 0.01 eV (0.7%), where the percentages are of those energies' mean size. The clean slab has no moment in rev-vdW-DF2, but r²SCAN+rVV10 has a magnetic state that is 20 meV an atom lower, which isn't used.", "method": "Plane-wave PAW DFT in our DFT code. rev-vdW-DF2 made the structures and vibrations, from starts that learned potentials proposed, and r²SCAN+rVV10, optB88-vdW and RPBE are single points on those structures. optB88-vdW is close kin to rev-vdW-DF2, so their agreement shows little. RPBE has no dispersion, so it binds large fragments too weakly, to the slab and to each other. A star marks what is adsorbed. Energies are electronic, with no zero-point energy unless they say so. PET-MAD ran with D3 dispersion. The slab is Co64Si64, with its lowest 64 atoms held, in a cell of 1.56 nm² by 27.5 Å, with a dipole correction. Its k-mesh is 2×2 shifted for structures and 2×2 shifted for energies, which are extrapolated from a Gaussian smearing of 0.2 eV. Each energy had a search for lower electronic states. rev-vdW-DF2's also tested for a magnet, and the other methods have spin only where it found one. In a bond or a structure the slab's atoms are marked (s) and the layer's (l), and z is from the slab's highest atom under the layer alone. Atoms count as bonded within 1.22 times the sum of their covalent radii plus 0.1 Å, and hollows of different stacking aren't told apart. Wavenumbers are with the slab held still, so by the reduced mass the stretch of a bond to one of its atoms is too low, by up to about half where that atom is much the lighter. The layer is held still too, so the stretch of a heavy atom's bond to one of its light atoms can be several times too low. The layer's copies are spectators, and whatever the equation names is added to them. Every structure has that same count, which stay whole on the slab but are arranged anew, and its energy is taken against the layer alone, as its own search arranged it, which needn't be the lowest way. What is added can squeeze the spectators into the rest of a small cell, which can cost more than on a wide face at this coverage. Only a metal atom that is added, bare or in a complex, may bond to spectators, and not if one of its ligands is their like. Any other bond to one counts as another species, and so as another step. Whether such a layer would form, or last at a process's temperature, isn't tested here.", "the_layer_alone_in_rev-vdW-DF2": {"copies_by_their_bonds": {"C to 1 Co (×2); C to 1 Si": 3}}, "known_errors": ["Against 9 binding energies of H, O and small molecules on Ru, Rh and Ir, derived from measurements, the mean absolute error was 0.33 eV (29% of the mean size) in rev-vdW-DF2, 0.49 (43%) in r²SCAN+rVV10, 0.33 (29%) in optB88-vdW and 0.29 (25%) in RPBE. In rev-vdW-DF2, all of them were too strong. RPBE's error is mostly that of NH₃ and two alkanes, which it binds too weakly or not at all. In rev-vdW-DF2, 7 differences between them of over 0.2 eV (0.61 on average) were 25% off, and 100% had the right sign. So rev-vdW-DF2 missed our pass mark (0.2 eV and 25%, with differences under 50% off and 85% right in sign). Trends between faces are barely tested. No measured case had a halogen, a precursor or a large ligand, or was on Mo or a compound.", "That check is of clean faces. Among spectators only two values were checked, water's binding among O on Ru and CO's barrier to burning among O on Rh (with 0.44 of a layer, against the measured 0.5), and the mean absolute error was 0.18 eV (20% of the mean size) in rev-vdW-DF2, 0.33 (37%) in r²SCAN+rVV10, 0.18 (21%) in optB88-vdW and 0.27 (30%) in RPBE. These are too few for a pass.", "A lower arrangement may exist. A fragment that is no step's reactant has seldom had such a start.", "Of 161 random states and tops on covered faces, a search twice as long from another seed found one lower by over 0.1 eV for 29 (18%), by 1.12 eV at most, and only a higher one for 25. It found one for 1 of the 2 that had none.", "In 14 random cases with no spin in the narrower cells, VASP's r²SCAN+rVV10 gave the saddles' heights over their two ends within 0.008 eV of this program's on average (1.0% of their mean size), and 0.04 eV at worst."], "search": "The learned potential PET-MAD relaxed 56 starts, and then 32 changes to the lowest. The starts brought the free molecule down onto the layer or into a hole in it, or took its poses from the clean face, so a lower form may lie behind a barrier. Some were set aside, as it broke up (9 starts). Another learned potential relaxed the lowest again. DFT relaxed 5 of the proposed structures.", "reaction": "SiH3CH3(g) → SiH3CH3*", "its_energy_eV": {"covered": {"rev-vdW-DF2": -1.22, "r²SCAN+rVV10": -1.42, "optB88-vdW": -1.17, "RPBE": -0.46, "range": "0.96 eV, 90% of their mean size (0.25 eV without RPBE)", "signs": "agree"}, "clean": {"rev-vdW-DF2": -1.22, "r²SCAN+rVV10": -1.47, "optB88-vdW": -1.11, "RPBE": -0.52}}, "rise_from_the_clean_face_eV": {"rev-vdW-DF2": 0.0, "r²SCAN+rVV10": 0.05, "optB88-vdW": -0.06, "RPBE": 0.06, "range": "0.12 eV, of values near zero (0.11 eV without RPBE)", "signs": "differ"}, "entrance": "PET-MAD pressed the molecule through the layer onto the slab and lifted it off in several ways, and DFT relaxed only the highest point of the lowest one or two, with the height of its centre held and springs that keep its bonds from stretching far, which can raise it. A point whose layer then moved by over 0.8 Å is passed over, so the easiest way in may be lower. It lay 3.7 Å from the slab, and at -0.24 eV against the free molecule in rev-vdW-DF2. So no clear barrier over the gas was seen, but the potential may hide one further in.", "in_rev-vdW-DF2": {"bonded": "Si to 1 Co and 1 Si; H to 1 Co", "bonded_on_the_clean_face": "Si to 1 Co and 1 Si; H to 1 Si; H to 1 Co", "bonds_to_the_slab_Å": {"Si5–Co(s)": [2.3], "Si5–Si(s)": [2.73], "H6–Co(s)": [1.5]}, "own_bonds_Å": {"C1–H2": 1.1, "C1–H3": 1.1, "C1–H4": 1.1, "C1–Si5": 1.89, "Si5–H6": 1.83, "Si5–H7": 1.5, "Si5–H8": 1.54}, "bader_charge_e": -0.07, "bader_charges_e": {"C1": -0.7, "H2": 0.01, "H3": 0.01, "H4": 0.01, "Si5": 2.19, "H6": -0.29, "H7": -0.65, "H8": -0.65}, "work_function_eV": {"the_layer_alone": 4.33, "with_it": 4.3}, "wavenumbers_cm-1": "49 62 129 171 182 239 385 445 570 655 699 814 853 869 928 1223 1396 1401 1851 1899 2078 2921 2990 3014", "to_the_nearest_spectators_Å": ["H8–H(l) 2.34", "H7–H(l) 2.42", "H8–H(l) 3.85"], "structure_Å": "C1 0.00 0.00 2.98; H2 -0.73 -0.57 2.38; H3 0.09 -0.47 3.97; H4 -0.40 1.02 3.11; Si5 1.67 0.07 2.10; H6 1.69 1.71 1.29; H7 2.71 0.61 3.05; H8 2.14 -1.41 2.06; Si(s) 2.60 -1.18 -0.14; Co(s) 1.62 0.97 -0.01; H(l) 1.73 -3.71 2.03; H(l) 4.90 1.40 2.41; H(l) 5.81 -2.37 2.67"}, "notes": ["Some of the clean face's values are from a cell of another width."], "doubts": ["Some of these results are doubtful; see the notes after them."], "notes_on_the_results": {"doubts": ["On PET-MAD 9 of 56 starts of SiH3CH3* broke up, so it may split where it reaches the slab, as most of those starts put it in a ready hole in the layer. Its state is only the lowest that stayed whole.", "On PET-MAD 10 of 40 starts of SiH3CH3* on the clean face broke up, so it may split as it lands. Its state is only the lowest that stayed whole."]}, "run_times": ["a search for a fragment's layers with the learned potential PET-MAD (228 atoms): 5,561 s on 16 vCPUs (AMD EPYC).", "anneals by molecular dynamics, and relaxations with a learned potential, and not DFT (158 atoms): 165 s on one shared H100.", "relaxations with a learned potential, and not DFT, 2 runs (158 to 166 atoms): 2 s each on one shared H100.", "rev-vdW-DF2 relaxation of a slab in our DFT code, 9 runs (158 to 166 atoms): 248 to 841 s each on 16 vCPUs (AMD EPYC, Intel Xeon).", "rev-vdW-DF2 single point on a slab in our DFT code, with a search for lower electronic states, 6 runs (158 to 166 atoms): 54 to 3,069 s each on 16 vCPUs (AMD EPYC).", "a search for a fragment's poses with the learned potential PET-MAD (136 atoms): 539 s on 16 vCPUs (Intel Xeon).", "a search for a fragment's poses among spectators with the learned potential PET-MAD (166 atoms): 1,182 s on 16 vCPUs (AMD EPYC).", "r²SCAN+rVV10 single point on a slab in our DFT code, with a search for lower electronic states, 3 runs (158 to 166 atoms): 270 to 899 s each on 16 vCPUs (AMD EPYC, Intel Xeon).", "optB88-vdW single point on a slab in our DFT code, with a search for lower electronic states, 3 runs (158 to 166 atoms): 91 to 166 s each on 16 vCPUs (Intel Xeon).", "RPBE single point on a slab in our DFT code, with a search for lower electronic states, 3 runs (158 to 166 atoms): 82 to 121 s each on 16 vCPUs (Intel Xeon).", "rev-vdW-DF2 force constants of an adsorbate by finite differences in our DFT code, 2 runs (166 atoms): 906 to 2,760 s each on 16 vCPUs (AMD EPYC).", "rev-vdW-DF2 relaxation with a molecule's height held in our DFT code, with the learned potential PET-MAD choosing the steps, 2 runs (166 atoms): 360 to 924 s each on 16 vCPUs (AMD EPYC, Intel Xeon)."]}